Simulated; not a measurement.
{"step": "CH3OH* → CH2OH* + H*", "covered_by": "CH2CHCHCH2*, 2 in the cell, or 2.0 a nm²", "face": "Ru(0001)", "about": "Part of a network of reactions for the thermal atomic layer deposition of Ru on itself. The slab was cut from the crystal at rev-vdW-DF2's lattice (a = 2.711, c = 4.276 Å), and is 6.4 Å thick, with its lowest 50% of atoms held. In rev-vdW-DF2's tests of this slab with Cl, CO and an adatom, a finer k-mesh than the energies' moved an energy of adsorption by up to 0.01 eV (0.5%), a wider cell (where the site was the same) by 0.01 eV (0.6%), and more held layers by 0.07 eV (3.3%), where the percentages are of those energies' mean size.", "method": "Plane-wave PAW DFT in our DFT code. rev-vdW-DF2 made the structures and vibrations, from starts that learned potentials proposed, and r²SCAN+rVV10, optB88-vdW and RPBE are single points on those structures. optB88-vdW is close kin to rev-vdW-DF2, so their agreement shows little. RPBE has no dispersion, so it binds large fragments too weakly, to the slab and to each other. A star marks what is adsorbed. Energies are electronic, with no zero-point energy unless they say so. PET-MAD ran with D3 dispersion. The slab is Ru64, with its lowest 32 atoms held, in a cell of 1.02 nm² by 25 Å, with a dipole correction. Its k-mesh is 2×2 shifted for structures and 3×3 shifted for energies, which are extrapolated from a Gaussian smearing of 0.2 eV. Each energy had a search for lower electronic states. rev-vdW-DF2's also tested for a magnet, and the other methods have spin only where it found one. In a bond or a structure the slab's atoms are marked (s) and the layer's (l), and z is from the slab's highest atom under the layer alone. Atoms count as bonded within 1.22 times the sum of their covalent radii plus 0.1 Å, and hollows of different stacking aren't told apart. Wavenumbers are with the slab held still, so by the reduced mass the stretch of a bond to one of its atoms is too low, by up to about half where that atom is much the lighter. The layer is held still too, so the stretch of a heavy atom's bond to one of its light atoms can be several times too low. The layer's copies are spectators, and whatever the equation names is added to them. Every structure has that same count, which stay whole on the slab but are arranged anew, and its energy is taken against the layer alone, as its own search arranged it, which needn't be the lowest way. What is added can squeeze the spectators into the rest of a small cell, which can cost more than on a wide face at this coverage. Only a metal atom that is added, bare or in a complex, may bond to spectators, and not if one of its ligands is their like. Any other bond to one counts as another species, and so as another step. Whether such a layer would form, or last at a process's temperature, isn't tested here. Each reactant and product is at its lowest found, in a cell of its own with the whole layer.", "the_layer_alone_in_rev-vdW-DF2": {"copies_by_their_bonds": {"C to 1 Ru (×2); C to 2 Ru; C to 3 Ru": 2}}, "search": "The learned potential PET-MAD began 18 scans and 40 guesses with the bonds half made, tried tops in 112 further arrangements of the spectators, and refined the lowest. DFT tried 3 of its lowest paths, and a lower one may exist. Moves between sites, of the spectators too, are taken to be faster than the step.", "known_errors": ["Against 15 barriers of small molecules on Ru, Rh, Ir and NiAl, derived from measurements (three are those of functionals that match molecular beams, one of them RPBE), the mean absolute error was 0.41 eV (46% of the mean size) in rev-vdW-DF2, 0.50 (55%) in r²SCAN+rVV10, 0.35 (39%) in optB88-vdW and 0.16 (18%) in RPBE. On average rev-vdW-DF2 put the 7 from the gas 0.56 eV (77%) too low, the 5 splittings on the surface 0.29 eV (31%) too low and the 3 recombinations 0.28 eV (22%) too high. In rev-vdW-DF2, 29 differences between them of over 0.2 eV (0.87 on average) were 58% off, and 86% had the right sign. So rev-vdW-DF2 missed our pass mark (0.2 eV and 25%, with differences under 50% off and 85% right in sign). RPBE met it. Trends between faces are barely tested. No measured case had a halogen, a precursor or a large ligand, or was on Mo or a silicide.", "That check is of clean faces. Among spectators only two values were checked, water's binding among O on Ru and CO's barrier to burning among O on Rh (with 0.44 of a layer, against the measured 0.5), and the mean absolute error was 0.18 eV (20% of the mean size) in rev-vdW-DF2, 0.33 (37%) in r²SCAN+rVV10, 0.18 (21%) in optB88-vdW and 0.27 (30%) in RPBE. These are too few for a pass.", "A lower arrangement may exist. A fragment that is no step's reactant has seldom had such a start.", "Of 161 random states and tops on covered faces, a search twice as long from another seed found one lower by over 0.1 eV for 29 (18%), by 1.12 eV at most, and only a higher one for 25. It found one for 1 of the 2 that had none.", "In 14 random cases with no spin in the narrower cells, VASP's r²SCAN+rVV10 gave the saddles' heights over their two ends within 0.008 eV of this program's on average (1.0% of their mean size), and 0.04 eV at worst."], "outcome": "The top is a saddle that was converged on DFT's forces, with a negative curvature along its mode. DFT relaxations from its two sides gave the structures before and after it. Those could stop at 0.05 eV/Å, so either may be a shelf and no true minimum.", "top_above_the_reactants_eV": {"covered": {"rev-vdW-DF2": 0.71, "r²SCAN+rVV10": 0.73, "optB88-vdW": 0.77, "RPBE": 0.9, "range": "0.19 eV, 24% of their mean size (0.06 eV without RPBE)"}, "clean": {"rev-vdW-DF2": 0.66, "r²SCAN+rVV10": 0.64, "optB88-vdW": 0.77, "RPBE": 0.88}}, "top_above_the_free_molecule_eV": {"covered": {"rev-vdW-DF2": 0.14, "r²SCAN+rVV10": 0.03, "optB88-vdW": 0.15, "RPBE": 1.06, "range": "1.03 eV, 299% of their mean size (0.12 eV without RPBE)", "signs": "too near zero to tell"}, "clean": {"rev-vdW-DF2": -0.1, "r²SCAN+rVV10": -0.27, "optB88-vdW": -0.01, "RPBE": 0.76}}, "top_above_the_products_eV": {"covered": {"rev-vdW-DF2": 0.92, "r²SCAN+rVV10": 1.0, "optB88-vdW": 0.89, "RPBE": 0.84, "range": "0.16 eV, 18% of their mean size (0.11 eV without RPBE)"}, "clean": {"rev-vdW-DF2": 0.91, "r²SCAN+rVV10": 0.99, "optB88-vdW": 0.87, "RPBE": 0.81}}, "reaction_energy_eV": {"covered": {"rev-vdW-DF2": -0.21, "r²SCAN+rVV10": -0.27, "optB88-vdW": -0.12, "RPBE": 0.06, "range": "0.33 eV, 200% of their mean size (0.15 eV without RPBE)", "signs": "differ, but only by RPBE's"}, "clean": {"rev-vdW-DF2": -0.25, "r²SCAN+rVV10": -0.35, "optB88-vdW": -0.1, "RPBE": 0.07}}, "rise_of_the_top_from_the_clean_face_eV": {"rev-vdW-DF2": 0.25, "r²SCAN+rVV10": 0.3, "optB88-vdW": 0.16, "RPBE": 0.3, "range": "0.14 eV, 55% of their mean size (0.14 eV without RPBE)", "signs": "agree"}, "rates": {"about": "By transition-state theory, at kT/h over the highest in free energy of the top and the two sides, with no tunnelling, diffusion or count of equivalent paths. Where two fragments meet, a constant is per site, and is to be multiplied by both coverages. The adsorbate's atoms vibrate harmonically on a rigid slab, with imaginary modes and those under 50 cm⁻¹ raised to that, which understates the entropy of what is loosely bound. They leave out the layer's own vibrations and the entropy of its arrangements.", "°C": [200, 300, 400], "forward": {"rev-vdW-DF2_zero_point_change_to_the_top_eV": -0.16, "rev-vdW-DF2_prefactor_over_the_top_at_300_°C_per_s": "1.2e+12", "log10_rate_constant_per_s": {"rev-vdW-DF2": [6.1, 7.2, 7.9], "r²SCAN+rVV10": [5.9, 7.0, 7.8], "optB88-vdW": [5.5, 6.6, 7.5], "RPBE": [4.2, 5.6, 6.6], "range": [1.9, 1.6, 1.3], "range_without_RPBE": [0.6, 0.6, 0.4]}}, "backward": {"rev-vdW-DF2_zero_point_change_to_the_top_eV": 0.01, "rev-vdW-DF2_prefactor_over_the_top_at_300_°C_per_s": "2.0e+13", "log10_rate_constant_per_s": {"rev-vdW-DF2": [3.3, 5.1, 6.4], "r²SCAN+rVV10": [2.4, 4.4, 5.8], "optB88-vdW": [3.6, 5.4, 6.6], "RPBE": [4.2, 5.8, 7.0], "range": [1.8, 1.4, 1.2], "range_without_RPBE": [1.2, 1.0, 0.8]}}, "from_the_gas": {"about": "Of an ideal gas that is trapped at every collision, and then either leaves or takes this step, on 15 sites a nm². It assumes a free way to where the path begins, which may be a ready hole in the layer, so the real chance may be orders of magnitude lower.", "collisions_per_site_and_s_at_10_Pa": [14000.0, 13000.0, 12000.0], "log10_chance_per_collision_if_the_way_in_is_free": {"rev-vdW-DF2": [-4.7, -4.5, -4.4], "r²SCAN+rVV10": [-3.5, -3.5, -3.5], "optB88-vdW": [-4.8, -4.6, -4.4], "RPBE": [-14.4, -12.6, -11.2], "range": [10.9, 9.1, 7.7], "range_without_RPBE": [1.3, 1.1, 0.9]}}}, "in_rev-vdW-DF2": {"apart": {"CH3OH*": "no bond to the slab", "CH2OH*": "C to 2 Ru; H to 1 Ru; O to 1 Ru", "H*": "H to 3 Ru"}, "along_the_path": {"before": {"eV_against_the_top_on_the_structures_mesh": -0.69, "parting_C1–H3_Å": 1.1, "bonded": "no bond to the slab"}, "top": {"eV_against_the_top_on_the_structures_mesh": 0.0, "parting_C1–H3_Å": 1.47, "bonded": "C to 1 Ru; H to 1 Ru; O to 1 Ru"}, "after": {"eV_against_the_top_on_the_structures_mesh": -0.69, "parting_C1–H3_Å": 2.36, "bonded": "C to 1 Ru; H to 3 Ru; O to 1 Ru"}}, "at_the_top": {"bonds_to_the_slab_Å": {"C1–Ru(s)": [2.32], "H3–Ru(s)": [1.73], "O5–Ru(s)": [2.38]}, "own_bonds_Å": {"C1–H2": 1.1, "C1–H4": 1.09, "C1–O5": 1.44, "O5–H6": 0.99}, "bader_charge_e": -0.19, "bader_charges_e": {"C1": 0.28, "H2": 0.03, "H3": -0.03, "H4": 0.04, "O5": -1.05, "H6": 0.53}, "work_function_eV": {"the_layer_alone": 3.98, "with_it": 3.77}, "wavenumbers_cm-1": "979i 127 131 202 238 393 507 565 724 906 1047 1152 1299 1391 1689 2939 3023 3294", "to_the_nearest_spectators_Å": ["H4–H(l) 2.17", "O5–H(l) 2.75"], "structure_Å": "C1 0.00 0.00 2.25; H2 0.75 0.04 3.06; H3 1.12 -0.08 1.31; H4 -0.75 0.77 2.44; O5 -0.67 -1.28 2.26; H6 0.03 -1.98 2.19; Ru(s) 0.22 0.61 0.02; Ru(s) -1.11 -1.71 -0.04; H(l) -2.85 0.36 2.09; H(l) -2.57 -3.22 2.65"}}, "notes": ["CH3OH* is bound differently on the clean face (O to 1 Ru), so the two faces' values are of unlike states.", "In RPBE the reactant lies above the free molecule at this structure, so barriers and rates from that state mean little there."], "doubts": ["The barrier to getting through the layer from the gas has no estimate here, and may be what limits this step."], "run_times": ["a search for a fragment's layers with the learned potential PET-MAD (124 atoms): 1,649 s on 16 vCPUs (AMD EPYC).", "anneals by molecular dynamics, and relaxations with a learned potential, and not DFT (84 atoms): 85 s on one shared H100.", "relaxations with a learned potential, and not DFT (84 atoms): 1 s on one shared H100.", "rev-vdW-DF2 relaxation of a slab in our DFT code, 4 runs (84 atoms): 66 to 121 s each on 16 vCPUs (AMD EPYC).", "rev-vdW-DF2 single point on a slab in our DFT code, with a search for lower electronic states, 3 runs (84 to 90 atoms): 29 to 661 s each on 16 vCPUs (AMD EPYC, Intel Xeon).", "a search for a fragment's poses with the learned potential PET-MAD (70 atoms): 134 s on 16 vCPUs (AMD EPYC).", "a search for a step's saddles with the learned potential PET-MAD, 2 runs (70 to 90 atoms): 579 to 1,165 s each on 16 vCPUs (AMD EPYC).", "a search for a fragment's poses among spectators with the learned potential PET-MAD (90 atoms): 377 s on 16 vCPUs (Intel Xeon).", "rev-vdW-DF2 search for a saddle and its ends in our DFT code, with the learned potential PET-MAD choosing the steps (90 atoms): 906 s on 16 vCPUs (AMD EPYC).", "r²SCAN+rVV10 single point on a slab in our DFT code, with a search for lower electronic states, 2 runs (84 to 90 atoms): 136 to 336 s each on 16 vCPUs (AMD EPYC, Intel Xeon).", "optB88-vdW single point on a slab in our DFT code, with a search for lower electronic states, 2 runs (84 to 90 atoms): 49 to 55 s each on 16 vCPUs (AMD EPYC).", "RPBE single point on a slab in our DFT code, with a search for lower electronic states, 2 runs (84 to 90 atoms): 37 to 97 s each on 16 vCPUs (AMD EPYC, Intel Xeon).", "rev-vdW-DF2 force constants of an adsorbate by finite differences in our DFT code (90 atoms): 577 s on 16 vCPUs (AMD EPYC)."]}